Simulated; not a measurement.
{"formula": "Fe3Ni5", "space_group": "Cmmm", "property": "plasma frequency and Fermi velocity", "method": {"name": "r²SCAN", "program": "The DFT code and BoltzTraP2 26.3.1", "known_error": "In our tests on 28 metals, its plasma frequencies missed the measured ones by 13% in the median and were mostly too high, most of all in the magnets Fe and FeSn, at 1.7 and 2.6 times the measured."}, "notes": ["BoltzTraP2 interpolated the bands from 910 irreducible k-points. The sums over the Fermi surface are at 300 K, without spin–orbit coupling. The plasma frequency is Drude's, unscreened. All electrons are taken to have one mean free path λ, which isn't calculated. Correlations that make electrons heavier are left out.", "These are the figures of the magnetic order that is given, and can change much with that order.", "The remaining notes are on the crystal's structure and ground state.", "r²SCAN puts the magnetic metals Cr, Fe and Co too low in energy beside many of their compounds, so one that has been made can seem unstable, most of all where that element is among its competing phases.", "r²SCAN can give a metal moments that are too large, or that the real one lacks, and can choose the wrong order."], "structure": {"cell": {"a": 7.062, "b": 7.113, "c": 3.51}, "sites": [["Fe", "2a", 0, 0, 0], ["Fe", "4j", 0, 0.2541, 0.5], ["Ni", "2b", 0.5, 0, 0], ["Ni", "4e", 0.25, 0.25, 0], ["Ni", "4h", 0.2502, 0, 0.5]], "relaxed_in": "r²SCAN", "starting_structure": "a calculated one from the Alexandria database"}, "values": {"plasma_frequency_eV": 6.47, "rms_fermi_velocity_1e5_m_per_s": 5.79, "resistivity_times_mean_free_path_1e-16_ohm_m2": 9.46, "lowest_plasma_frequency_eV": 6.28, "highest_plasma_frequency_eV": 6.63, "resistivity_times_mean_free_path_along_best_axis_1e-16_ohm_m2": 9.05, "resistivity_times_mean_free_path_along_worst_axis_1e-16_ohm_m2": 10.3, "spin_polarisation_of_current_percent": 73}, "ground_state": {"method": "r²SCAN", "program": "dft", "energy_above_hull_meV_per_atom": 13, "magnetic_order": "ferromagnetic"}, "notes_on_the_results": {"notes": ["The plasma frequency is 6.63 eV along a, 6.49 along b and 6.28 along c, with a root mean square of 6.47.", "The resistivity times λ is 9.05 × 10⁻¹⁶ Ω m² along a, 9.17 along c and 10.3 along b, with a harmonic mean of 9.46.", "The mean plasma frequency is 6.01 eV for the majority spin and 2.38 eV for the minority spin, which add in squares. In these sums the two spins have 0.13 and 0.40 states per eV and atom, with root-mean-square velocities of 10.9 and 2.46 × 10⁵ m/s. With one relaxation time, the current's spin polarisation is 73%, in favour of the majority spin."]}, "run_times": {"this_property": ["r²SCAN single point with band energies, 6 runs (8 atoms, 1,008 k-points, spin-polarised): from 18 s (bands at 142 k-points) to 23 s (bands at 374 k-points) on 16 vCPUs (AMD EPYC), summing to 2.1 min.", "BoltzTraP2, band interpolation and Boltzmann transport, 3 runs (8 atoms, 15 bands): from 31 s (142 irreducible k-points) to 40 s (374 irreducible k-points) on 4 vCPUs (Intel Xeon), summing to 1.8 min.", "Together these used 41 vCPU-minutes."]}}